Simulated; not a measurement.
{"formula": "Ba2H2BrCl", "space_group": "P4mm", "property": "orbital make-up of the electronic states", "method": {"name": "r²SCAN, with Löwdin's projections of the states", "program": "our DFT code", "known_error": "In our tests on 61 crystals, our DFT code and VASP agreed within 0.05 eV on a centre and 1 point on a share nine times in ten, but another choice of orbitals often changes a share by 10 to 60% of itself, and typically moves a centre by 0.1 eV, or by 0.3 for an early metal's d and 0.7 for a metal's p."}, "notes": ["Our DFT code projects the states on free atoms' orbitals, made orthogonal by Löwdin's method, and our own script averages over energy, so counts and shares are approximate.", "A shell's centre is the mean energy of the middle 80% of its filled states, over all its element's atoms, and its marks are the means around their 10% and 90% points. Its count includes its share of the bonds, so a formally empty shell has one too.", "Energies are from the valence-band top, and states are counted down to −12 eV, or −17 for Ba 5p, Br 4p and Cl 3p. A shell may have gaps between its marks, so its centre is a mean and needn't be a level. Weight in a distant band can pull a mark far out, and the centre too.", "The shares of the highest filled and the lowest empty state are means over any states that are degenerate with them. Those within 0.3 eV can differ, since a flatter band nearby can outweigh that state.", "The rest of the states lies in shells that aren't named, such as most elements' outer s, or in no orbital, as between the atoms. Most metals' empty p shells aren't projected on, so their neighbours' counts and shares take in part of that weight.", "The empty d shell of Ba is projected on for the shares, and not for the counts.", "The d shell of Ba is wide enough to take in part of the neighbours' states, so its weight in the filled states can be too high.", "These states are calculated without spin–orbit coupling, which would split Ba 5p and Br 4p.", "The remaining notes are on the crystal's structure and ground state.", "The gap in r²SCAN is typically 20 to 30% too narrow, by our tests."], "values": {"filled_shells": {"Ba 5p": {"electrons_per_atom": 6.0, "centre_eV": -11.43, "lower_mark_eV": -11.7, "upper_mark_eV": -11.2}, "H 1s": {"electrons_per_atom": 1.7, "centre_eV": -0.47, "lower_mark_eV": -2.3, "upper_mark_eV": -0.3}, "Br 4p": {"electrons_per_atom": 5.8, "centre_eV": -2.21, "lower_mark_eV": -2.9, "upper_mark_eV": -1.6}, "Cl 3p": {"electrons_per_atom": 5.8, "centre_eV": -2.37, "lower_mark_eV": -2.9, "upper_mark_eV": -1.8}}, "shares_within_0.3_eV_of_the_valence_band_top_percent": {"H 1s": 51, "Br 4p": 15, "Cl 3p": 11, "Ba 5d": 10, "the rest": 12}, "shares_within_0.3_eV_of_the_conduction_band_bottom_percent": {"Ba 5d": 93, "the rest": 6}, "shares_of_the_highest_filled_state_percent": {"H 1s": 44, "Br 4p": 21, "Cl 3p": 19, "Ba 5d": 1, "the rest": 15}, "shares_of_the_lowest_empty_state_percent": {"Ba 5d": 95, "the rest": 5}}, "structure": {"cell": {"a": 4.477, "c": 7.334}, "sites": [["Ba", "1a", 0, 0, 0], ["Ba", "1b", 0.5, 0.5, 0.4], ["H", "2c", 0.5, 0, 0.2009], ["Br", "1a", 0, 0, 0.5479], ["Cl", "1b", 0.5, 0.5, 0.8599]], "relaxed_in": "r²SCAN", "starting_structure": "a calculated one from the Open Quantum Materials Database"}, "ground_state": {"method": "r²SCAN", "program": "our DFT code", "energy_above_hull_meV_per_atom": 6, "magnetic_order": "none"}, "notes_on_the_results": {"notes": ["The highest energy at which Ba 5p holds most of the states is −11.13 eV, and the next band begins 7.90 eV above that."]}, "run_times": {"this_property": ["Our DFT code, r²SCAN single point with density of states, 2 runs (6 atoms, 144 k-points, 1,352-point k-mesh for the density of states): 51 to 60 s each on 4 vCPUs (Intel Xeon).", "Of these, the runs added for the analysis of the shells (methods run: r²SCAN) used 3.4 vCPU-minutes.", "Of these, the runs added for the analysis of the band edges (methods run: r²SCAN) used 4.0 vCPU-minutes.", "A calculation may also rest on runs that weren't added for it."]}}